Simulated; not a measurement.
{"formula": "RbTaI6", "space_group": "F-43m", "property": "effective masses", "method": {"name": "r²SCAN+rVV10 without spin–orbit coupling or phonons, as the bare bands' conductivity masses, averaged over each edge's carriers at 300 K", "program": "The DFT code and BoltzTraP2 26.3.1", "known_error": "In our tests against HSE06 with spin–orbit coupling, r²SCAN's mean masses were 8% off for the electrons of 12 semiconductors and 13% off for the holes of nine, which were mostly too light."}, "notes": ["The distance to the next band is the least at one k-point, among the states within 0.1 eV of the edge.", "Spin–orbit coupling on its heavy atoms can change the masses markedly.", "Spin–orbit coupling splits a degenerate valence top, and in our tests on nine cubic crystals made the holes' density-of-states mass 1.8 times lighter.", "The remaining notes are on the crystal's structure and ground state.", "With spin–orbit coupling a gap in r²SCAN+rVV10 is usually too narrow, so it needn't be nearer the real one than the gap without."], "caution": "Some of these results are doubtful; see the notes after them.", "values": {"electron_mass_mₑ": 0.94, "electron_density_of_states_mass_mₑ": 4.0, "effective_density_of_conduction_states_at_300_K_per_cm3": 2e+20, "conduction_bottom_at": "X", "distance_to_the_next_conduction_band_eV": 0.0, "hole_mass_mₑ": 1.1, "hole_density_of_states_mass_mₑ": 4.8, "effective_density_of_valence_states_at_300_K_per_cm3": 2.7e+20, "valence_top_at": "Γ", "distance_to_the_next_valence_band_eV": 0.0}, "structure": {"cell": {"a": 11.304}, "sites": [["Rb", "4a", 0, 0, 0], ["Ta", "4c", 0.25, 0.25, 0.25], ["I", "24g", 0.0066, 0.25, 0.25]], "relaxed_in": "r²SCAN+rVV10", "starting_structure": "a calculated one, made by putting other elements into a structure from the Materials Project or the Crystallography Open Database and relaxing it with the learned potential PET-OMat"}, "ground_state": {"method": "r²SCAN+rVV10", "program": "dft", "energy_above_hull_meV_per_atom": 43, "magnetic_order": "none"}, "notes_on_the_results": {"notes": ["Three bands meet at the valence top, to within 5 meV.", "With spin–orbit coupling the conduction bottom is at Γ, so the electrons' masses may differ from these.", "The remaining notes are on the crystal's structure and ground state.", "The crystal lies 43 meV per atom above another structure of this formula, one built by analogy with a form of CsTaI₆, in space group C2/c.", "At its size, the gap in r²SCAN+rVV10 is typically 20 to 40% too narrow, by our tests, and can be under half the real one."]}, "run_times": {"this_property": ["r²SCAN+rVV10 single point with band energies, 3 runs (8 atoms, 3×3×3 k-mesh): from 8 s (bands at 2 k-points) to 15 s (bands at 16 k-points) on 4 vCPUs (Intel Xeon), summing to 34 s.", "r²SCAN+rVV10 single point with band energies, 4 runs (8 atoms, 3×3×3 k-mesh): from 12 s (bands at 169 k-points) to 44 s (bands at 320 k-points) on 16 vCPUs (Intel Xeon), summing to 1.7 min.", "BoltzTraP2, band interpolation and Boltzmann transport (8 atoms, 9 bands, 247 irreducible k-points): 6 s on 4 vCPUs (AMD EPYC).", "Together these used 30 vCPU-minutes."]}}